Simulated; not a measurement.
{"formula": "InPO4", "space_group": "Cmcm", "property": "point defect", "of": {"defect": "In vacancy"}, "method": {"name": "HSE06 supercell at one k-point, with the atoms held where r²SCAN left them after a search in PBEsol, and corrected for its size", "program": "VASP 6.6.1, with our DFT code for the band gap and the permittivities, and pydefect 0.10.1 for the correction", "known_error": "This sort of defect wasn't checked systematically, but donors' levels deeper than 0.1 eV were 0.3 eV from measured ones on average, and anion vacancies' 0.5 eV; it binds localised holes less deeply than our study in r²SCAN, by up to 2 eV in the widest gaps."}, "notes": ["Charges from +1 to −3 were calculated, in a supercell of 96 atoms whose images lie 10.7 Å apart. There, at one mean-value k-point, away from Γ, VASP relaxed 35 defect structures with PBEsol, and then, with r²SCAN, the best at each charge that the defect held. A relaxation stops, often at its first step in the second functional, once it is predicted to gain under 4 meV more in the first or 8 meV in the second, and that gain is counted. One that runs out of steps may have up to 50 meV left. The size correction (after Kumagai and Oba) uses a static permittivity of 6.1 to 11.8 by axis.", "The remaining notes are on the crystal's structure and ground state.", "The gap in r²SCAN is typically 20 to 30% too narrow, by our tests."], "caution": "Some of these results are doubtful; see the notes after them.", "values": {"stable_charges": null, "transition_levels": null}, "structure": {"cell": {"a": 5.334, "b": 8.029, "c": 6.813}, "sites": [["In", "4a", 0, 0, 0], ["P", "4c", 0, 0.3528, 0.25], ["O", "8f", 0, 0.2537, 0.0609], ["O", "8g", 0.239, 0.4666, 0.25]], "relaxed_in": "r²SCAN", "starting_structure": "a measured one from the Crystallography Open Database"}, "ground_state": {"method": "r²SCAN", "program": "our DFT code", "energy_above_hull_meV_per_atom": 0, "magnetic_order": "none"}, "notes_on_the_results": {"notes": ["VASP then ran HSE06 on five of the defect's structures and on the perfect cell, with the atoms held. Those are the states that were stable in r²SCAN or might become so, and the hybrid hasn't tested any other charge. The valence-band top is the perfect cell's highest level, moved by r²SCAN's step from its k-point to the true top, and the gap of 4.5 eV is HSE06's by our DFT code.", "Its levels in HSE06 aren't settled, since not every run finished soundly.", "Counting from the valence-band top, the study from r²SCAN's energies, in the same gap, has (+1/0) not settled; (0/−1) not settled; (−1/−2) unsettled at 1.21 eV; (−2/−3) at 2.96 eV. That study's energy at a charge of −2 isn't plain r²SCAN's, whose self-interaction tends to spread a carrier. The trapped hole's energy is taken from its orbital, as calculated in the same structure without that carrier. Not all of that study's levels are settled.", "These further numbers aren't settled. By HSE06's own states, at +1, −1, −2 and −3, (+1/−1) lies 0.25 eV above the valence-band top, (−1/−2) lies 1.80 eV above the valence-band top and (−2/−3) lies 2.12 eV above the valence-band top."]}, "run_times": {"this_property": ["Our DFT code, r²SCAN single point (12 atoms, 60 k-points): 4 s on 4 vCPUs (AMD EPYC).", "Our DFT code, HSE06 single point with band energies (12 atoms, 48 k-points, bands at 1 k-point): 19 s on 16 vCPUs (AMD EPYC).", "Our DFT code, r²SCAN single point with band energies (12 atoms, 180 k-points, bands at 4 k-points): 6 s on 4 vCPUs (AMD EPYC).", "Our DFT code, r²SCAN DFPT Γ-point phonons, permittivity and Born charges with their ground state (12 atoms, 60 k-points, further k-points of its own for the field's response): 15 s on 16 vCPUs (AMD EPYC).", "pydefect, finite-size charge corrections, 48 runs: 2 to 8 s each on 4 vCPUs, summing to 2.2 min.", "Its runs, timed or not, include those on the perfect crystal, and the semilocal search for the defect's structures."]}}